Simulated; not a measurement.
{"formula": "Li5YO4", "space_group": "P2/m", "property": "band gap", "method": {"name": "HSE06, without phonons or spin–orbit coupling, but for the values that name the coupling", "program": "dft", "known_error": "In our tests on crystals other than halides to which it gave 4 to 6 eV, HSE06 missed 14 measured band gaps by 0.4 eV on average, nearly always too narrow, and 28 edges of absorption by as much, either way."}, "values": {"band_gap_eV": 5.94, "gap_type": "direct", "valence_top_at": "Γ", "conduction_bottom_at": "Γ", "least_direct_gap_eV": 5.94, "band_gap_with_spin_orbit_eV": 5.94}, "structure": {"cell": {"a": 5.322, "b": 3.307, "c": 5.525, "beta": 91.37}, "sites": [["Li", "1a", 0, 0, 0], ["Li", "2m", 0.3945, 0, 0.6884], ["Li", "2n", 0.3572, 0.5, 0.144], ["Y", "1f", 0, 0.5, 0.5], ["O", "2m", 0.2364, 0, 0.3296], ["O", "2n", 0.2685, 0.5, 0.8181]], "relaxed_in": "r²SCAN", "starting_structure": "a calculated one from the Open Quantum Materials Database"}, "ground_state": {"method": "r²SCAN", "program": "dft", "energy_above_hull_meV_per_atom": 39, "band_gap_eV": 4.87, "magnetic_order": "none"}, "notes_on_the_results": {"notes": ["Spin–orbit coupling doesn't change the gap in r²SCAN on this structure, and so is taken not to change HSE06's."]}, "run_times": {"this_property": ["HSE06 single point with band energies (10 atoms, 54 k-points, bands at 4 k-points): 8 s on 16 vCPUs (AMD EPYC).", "r²SCAN+SOC single point with band energies (10 atoms, 90 k-points, with a search for the band edges over many further k-points): 6 s on 16 vCPUs (Intel Xeon).", "Together these used 3.7 vCPU-minutes.", "Of these, the runs added for a study of the band edges with spin–orbit coupling (methods run: r²SCAN+SOC) used 96 vCPU-seconds.", "A calculation may also rest on runs that weren't added for it."]}}